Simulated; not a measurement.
{"formula": "Al4GeO8", "space_group": "C2/m", "property": "lattice thermal conductivity", "of": {"temperature_K": 300}, "method": {"name": "the phonons' Boltzmann equation with three-phonon, four-phonon and isotope scattering, and wave-like tunnelling between branches, on forces from r²SCAN", "program": "The DFT code, phono3py 4.13 and FourPhonon 1.3, with our own scripts for the force constants", "known_error": "In our test of r²SCAN near 300 K on 44 crystals that are bonded in three dimensions, it lay typically 13% above single crystals' measured values and 50% above polycrystals', and one in ten was off by a factor of 2."}, "notes": ["The crystal is taken as perfectly ordered, and any mixing of its elements on one kind of site, as in a solid solution, would usually lower the conductivity, and greatly if their masses differ widely.", "The conductivity is a mean over directions, for the perfect lattice as it is at 0 K, whether or not that survives to this temperature.", "The force constants were fitted to the forces in 108 randomly displaced supercells, with Born charges found by perturbation theory with r²SCAN.", "The strongest bonds set the cubic forces' share, which says little of a loosely held atom.", "The carriers' medians are weighted by the heat that each mode carries, and that of the free path needn't be the product of the other two. These medians follow whichever modes still carry the heat, so more scattering can raise them.", "The carriers' speed along a direction is only its part that way, and the figures that name no direction are of the mean.", "Branches are counted from the lowest at each wavevector.", "The phonons' mesh has 850 wavevectors, and a listed mode's share of the heat is that of all its equivalent wavevectors together. The modes nearest Γ also stand for the longer waves that the mesh misses, so their shares, and those of the lowest frequencies, depend on the mesh.", "Tunnelling between branches is in the conductivity, and is left out of the shares of the heat and of the medians.", "The grains' walls are taken to scatter every phonon. The values by axis within one grain have the bulk crystal's tunnelling.", "An element's sites are numbered in the order in which the structure lists them.", "Wavevectors q are in the reciprocal axes of the conventional cell.", "The remaining notes are on the crystal's structure and ground state.", "The gap in r²SCAN is typically 20 to 30% too narrow, by our tests."], "structure": {"cell": {"a": 11.731, "b": 2.911, "c": 9.144, "beta": 124.61}, "sites": [["Al", "4i", 0.2396, 0, 0.6357], ["Al", "4i", 0.4622, 0, 0.2856], ["Ge", "2a", 0, 0, 0], ["O", "4i", 0.1072, 0, 0.69], ["O", "4i", 0.1651, 0, 0.2205], ["O", "4i", 0.3557, 0, 0.5403], ["O", "4i", 0.4386, 0, 0.0773]], "relaxed_in": "r²SCAN", "starting_structure": "a calculated one, made by putting other elements into a structure from the Materials Project or the Crystallography Open Database and relaxing it with the learned potential PET-OMat"}, "values": {"conductivity_W_per_m_K": 27, "conductivity_by_axis_W_per_m_K": {"a": 16, "b": 41, "c": 20}, "principal_conductivities_W_per_m_K": [16, 23, 41], "isotopically_pure_conductivity_W_per_m_K": 27, "conductivity_in_100_nm_grains_W_per_m_K": 16, "conductivity_by_axis_within_one_100_nm_grain_W_per_m_K": {"a": 9.0, "b": 27, "c": 10}, "frequency_below_which_heat_is_carried_in_100_nm_grains_cm-1": {"50%": 191, "90%": 375}, "percent_of_heat_by_the_lowest_three_branches_in_100_nm_grains": 50, "lattice_thermal_diffusivity_mm2_per_s": 10, "isochoric_heat_capacity_MJ_per_m3_K": 2.7, "heat_carriers": {"median_free_path_nm": 51, "median_speed_km_per_s": 4.7, "median_lifetime_ps": 10, "percent_of_heat_capacity_that_carries_half_the_heat": 1.5}, "heat_carriers_along_the_best_direction": {"median_speed_km_per_s": 3.8, "median_lifetime_ps": 6.9, "percent_of_heat_capacity_that_carries_half_the_heat": 2.4}, "heat_carriers_along_the_worst_direction": {"median_speed_km_per_s": 3.1, "median_lifetime_ps": 15, "percent_of_heat_capacity_that_carries_half_the_heat": 0.43}, "frequency_below_which_heat_is_carried_cm-1": {"50%": 124, "90%": 324}, "percent_of_heat_by_frequency_cm-1": {"0 to 50": 11, "50 to 100": 30, "100 to 150": 17, "150 to 200": 12, "200 to 250": 11, "250 to 300": 7, "300 to 350": 5, "350 to 400": 3, "400 to 450": 1, "over 450": 4}, "percent_of_heat_by_branch": {"1": 19, "2": 27, "3": 21, "4": 5, "5": 5, "6": 3, "7 to 39": 20}, "modes_that_carry_the_most_heat": [{"branch": 2, "at": "q = (0, 1/17, 0)", "equivalent_wavevectors": 2, "frequency_cm-1": 38, "speed_km_per_s": 5.7, "lifetime_ps": 170, "percent_of_heat": 2.8}, {"branch": 3, "at": "q = (1/5, 0, 0)", "equivalent_wavevectors": 2, "frequency_cm-1": 54, "speed_km_per_s": 8.0, "lifetime_ps": 68, "percent_of_heat": 2.2}, {"branch": 3, "at": "q = (0, 0, 1/5)", "equivalent_wavevectors": 2, "frequency_cm-1": 86, "speed_km_per_s": 9.5, "lifetime_ps": 40, "percent_of_heat": 1.9}, {"branch": 3, "at": "q = (0, 1/17, 0)", "equivalent_wavevectors": 2, "frequency_cm-1": 70, "speed_km_per_s": 10, "lifetime_ps": 36, "percent_of_heat": 1.9}, {"branch": 3, "at": "q = (1/5, 1/17, 0)", "equivalent_wavevectors": 4, "frequency_cm-1": 89, "speed_km_per_s": 9.2, "lifetime_ps": 24, "percent_of_heat": 1.8}, {"branch": 2, "at": "q = (1/5, 1/17, −1/5)", "equivalent_wavevectors": 4, "frequency_cm-1": 59, "speed_km_per_s": 5.9, "lifetime_ps": 48, "percent_of_heat": 1.5}, {"branch": 2, "at": "q = (1/5, 1/17, 0)", "equivalent_wavevectors": 4, "frequency_cm-1": 52, "speed_km_per_s": 5.7, "lifetime_ps": 52, "percent_of_heat": 1.5}, {"branch": 1, "at": "q = (0, 1/17, 1/5)", "equivalent_wavevectors": 4, "frequency_cm-1": 58, "speed_km_per_s": 5.2, "lifetime_ps": 60, "percent_of_heat": 1.4}], "heat_capacity_weighted_anharmonic_linewidth_percent_of_frequency": 0.83, "cubic_forces_at_classical_thermal_displacements_percent_of_harmonic": 12, "four_phonon_percent_of_heat_carrying_phonons_scattering": 3, "tunnelling_percent_of_conductivity": 2}, "ground_state": {"method": "r²SCAN", "program": "dft", "energy_above_hull_meV_per_atom": 16, "magnetic_order": "none"}, "notes_on_the_results": {"notes": ["The direction of the lowest principal value lies 6° from a.", "The conductivity would be 3% higher without four-phonon scattering, and 1% lower in the relaxation-time approximation.", "Our own correction for the longest sound waves, which phono3py's mesh samples poorly, gives 12% of the conductivity.", "Tunnelling isn't calculated again for the mean values without four-phonon scattering, with one isotope of each element and in grains, but is held at 0.49 W/(m K).", "By the fitted force constants, the lowest optical mode at Γ is 174 cm⁻¹, moving the atoms mostly along b, with 61% of its kinetic energy on Ge, 21% on O and 18% on Al (13% on Al2); and the lowest mode of the waves that double the cell, at the zone-boundary point q = (1, 0, 0), is 90 cm⁻¹, with 45% of its kinetic energy on O (15% on O4 and 15% on O1), 43% on Ge and 11% on Al.", "A separate calculation of its harmonic spectrum, by frozen waves, found no imaginary mode at its own wavevectors."]}, "run_times": {"this_property": ["Drawing of randomly displaced supercells: 2 s on 4 vCPUs (Intel Xeon).", "r²SCAN single point, 48 runs: from 8 s to 19 s (both of those: 65 atoms, 2×2×2 k-mesh) on 16 vCPUs, summing to 8.2 min.", "r²SCAN single point, 64 runs: from 10 s (39 atoms, 2×2×2 k-mesh) to 38 s (39 atoms, 18 k-points) on 4 vCPUs, summing to 19 min.", "r²SCAN DFPT permittivity and Born charges with their ground state (13 atoms, 80 k-points, further k-points of its own for the field's response): 10 s on 16 vCPUs (AMD EPYC).", "phono3py and FourPhonon, phonon Boltzmann transport with three-phonon scattering and randomly sampled four-phonon processes, after a fit of force constants to given forces (13 atoms, 850 three-phonon q-points): 6.7 min on 16 vCPUs (Intel Xeon).", "Together these used 5.3 vCPU-hours."]}}